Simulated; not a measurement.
{"formula": "TaSe2", "space_group": "P6_3/mmc", "property": "vacancy", "of": {"defect": "Ta vacancy", "charge": 0}, "method": {"name": "r²SCAN+rVV10 supercell, relaxed in a fixed cell", "program": "dft", "known_error": "In 25 pure metals the vacancy's energy was 0.3 eV from the measured one on average and up to 1.1 eV off, and five vacancies other than O's in compounds with a gap were 0.2 to 1.1 eV too low; no alloy or metallic compound was checked, and of magnetic compounds only two oxides, whose O vacancies were 0.3 and 0.9 eV too high."}, "notes": ["Those differ slightly, which adds to the error of any difference between the runs, and can by itself fail a check.", "Only the neutral defect was calculated, though in a crystal with a gap a charged one may cost less.", "The values leave out spin–orbit coupling.", "The remaining notes are on the crystal's structure and ground state.", "The ground state's band edges weren't searched for again with spin–orbit coupling, so its gap with that may be too wide. The ground state's two gaps alone don't show whether spin–orbit coupling has inverted the bands.", "The magnetic orders were compared without spin–orbit coupling, which is strong on Ta, and can change which is lowest.", "r²SCAN+rVV10 can choose the wrong magnetic order, or give one to a crystal that really has none."], "caution": "The crystal's structure or ground state is in some doubt; see the notes after the results.", "values": {"formation_energy_with_its_atom_put_in_its_element_eV": null, "element_as": null, "change_of_net_moment_muB": null}, "structure": {"cell": {"a": 3.45, "c": 13.072}, "sites": [["Ta", "2c", "1/3", "2/3", 0.25], ["Se", "4f", "1/3", "2/3", 0.6224]], "relaxed_in": "r²SCAN+rVV10", "starting_structure": "a calculated one from the Materials Project"}, "ground_state": {"method": "r²SCAN+rVV10", "program": "dft", "energy_above_hull_meV_per_atom": 0, "magnetic_order": "antiferromagnetic"}, "notes_on_the_results": {"notes": ["Its energy isn't settled. It changes the moments of atoms over 5.5 Å away by up to 0.4 μB, so the supercell has left the crystal's magnetic state. In a supercell of 72 atoms that repeats every 10.4 Å, the calculation gave 4.85 eV for the vacancy on Ta, against bcc Ta (space group Im-3m). The cell's net moment changed by 0.72 μB. A lone vacancy's energy in this crystal may be very different, so nothing here counts as a value. A learned potential (PET-OMat) gave DFT its first guess. 16 further starting structures for DFT had a new bond or two between the vacancy's anions, or one anion moved into the empty site. One of the second kind gave the lowest form.", "The remaining notes are on the crystal's structure and ground state.", "In its magnetic order, a distortion shifts atoms by up to 0.02 Å, which is averaged out in the structure that is given.", "Calculated moments can open a gap as narrow as this crystal's in one that is really a metal, as r²SCAN's do in TaSe₂, though a real gap may also be wider."]}, "run_times": {"this_property": ["The learned potential PET-OMat, relaxations of a supercell with a vacancy (71 atoms, 2 defect positions): 32 s on 16 vCPUs (Intel Xeon).", "r²SCAN+rVV10 relaxation in a fixed cell, 16 runs (71 atoms, 8 k-points, spin-polarised): from 3.3 min (7 steps) to 13 min (11 steps) on 16 vCPUs (AMD EPYC), summing to 81 min.", "r²SCAN+rVV10 single point, 35 runs (spin-polarised): from 7 s (24 atoms, 24 k-points) to 6.0 min (71 atoms, 8 k-points) on 16 vCPUs, summing to 88 min.", "r²SCAN+rVV10 relaxation in a fixed cell (71 atoms, 8 k-points, spin-polarised, 7 steps): 30 min on 16 vCPUs (AMD EPYC).", "r²SCAN+rVV10 single point (71 atoms, 8 k-points, spin-polarised): 12 min on 16 vCPUs (AMD EPYC).", "r²SCAN+rVV10 relaxation in a fixed cell, 5 runs (8 k-points, spin-polarised): from 4.2 min (72 atoms, 7 steps) to 17 min (71 atoms, 26 steps) on 16 vCPUs (AMD EPYC), summing to 48 min.", "r²SCAN+rVV10 single point, 11 runs (71 atoms, spin-polarised): from 97 s (8 k-points) to 12 min (36 k-points) on 16 vCPUs (AMD EPYC), summing to 42 min.", "Together these used 81 vCPU-hours.", "Its runs, timed or not, include those on the perfect crystal, but not any shared ones behind its element's energy."]}}